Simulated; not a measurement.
{"formula": "Y3ZrO6", "space_group": "R-3", "property": "Bader charges", "method": {"name": "r²SCAN, with Bader's analysis of the density", "program": "our DFT code", "known_error": "In our tests on over 100 crystals, our DFT code's and VASP's mean charges of an element differed by 0.01 e in the median, and by about 0.3 e at most, in perchlorates, where our DFT code's match a calculation with all the electrons."}, "notes": ["Sites are numbered by element in the order of the structure's list, and are given only where an element's atoms differ by 0.05 e or more.", "A Bader charge is not an oxidation state: in a salt it's usually smaller, and in an alloy it also counts how the atoms share the space.", "Our own script averages the atoms' charges, and gives any maximum of the density on a bond between two like atoms of a non-metal or metalloid to those atoms."], "caution": "The crystal's structure or ground state is in some doubt; see the notes after the results.", "structure": {"cell": {"a": 9.476, "c": 11.17}, "sites": [["Y", "18f", 0.0368, 0.256, 0.2166], ["Zr", "3a", 0, 0, 0], ["Zr", "3b", 0, 0, 0.5], ["O", "18f", 0.0289, 0.2278, 0.4151], ["O", "18f", 0.032, 0.1871, 0.8849]], "relaxed_in": "r²SCAN", "starting_structure": "a calculated one from the Alexandria database"}, "values": {"mean_charges_e": {"Y": 2.17, "Zr": 2.25, "O": -1.46}, "charges_of_unlike_sites_e": {"Zr1": 2.62, "Zr2": 1.87}, "mean_basin_volumes_Å3": {"Y": 13.3, "Zr": 14.0, "O": 15.2}}, "ground_state": {"method": "r²SCAN", "program": "our DFT code", "energy_above_hull_meV_per_atom": 88, "magnetic_order": "none"}, "notes_on_the_results": {"notes": ["The remaining notes are on the crystal's structure and ground state.", "In r²SCAN, a gap as narrow as this crystal's is often half the real one, or less."]}, "run_times": {"this_property": ["Our DFT code, r²SCAN single point with Bader charges (20 atoms, 128 k-points): 21 s on 4 vCPUs (AMD EPYC)."]}}